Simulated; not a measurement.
{"formula": "ZrAs2Te", "space_group": "Pm", "property": "Bader charges", "method": {"name": "r²SCAN+rVV10, with Bader's analysis of the density", "program": "our DFT code", "known_error": "In our tests on over 100 crystals, our DFT code's and VASP's mean charges of an element differed by 0.01 e in the median, and by about 0.3 e at most, in perchlorates, where our DFT code's match a calculation with all the electrons."}, "notes": ["Sites are numbered by element in the order of the structure's list, and are given only where an element's atoms differ by 0.05 e or more.", "A Bader charge is not an oxidation state: in a salt it's usually smaller, and in an alloy it also counts how the atoms share the space.", "Our own script averages the atoms' charges, and gives any maximum of the density on a bond between two like atoms of a non-metal or metalloid to those atoms.", "The values leave out spin–orbit coupling."], "caution": "The crystal's structure or ground state is in some doubt; see the notes after the results.", "structure": {"cell": {"a": 3.793, "b": 3.712, "c": 7.194, "beta": 91.5}, "sites": [["Zr", "1a", 0, 0, 0], ["As", "1a", 0.4665, 0, 0.7117], ["As", "1b", 1.0334, 0.5, 0.6812], ["Te", "1b", 0.5021, 0.5, 0.1863]], "relaxed_in": "r²SCAN+rVV10", "starting_structure": "a calculated one from the Alexandria database"}, "values": {"mean_charges_e": {"Zr": 1.67, "As": -0.37, "Te": -0.94}, "charges_of_unlike_sites_e": {"As1": -0.46, "As2": -0.27}, "mean_basin_volumes_Å3": {"Zr": 15.0, "As": 23.9, "Te": 38.4}}, "ground_state": {"method": "r²SCAN+rVV10", "program": "our DFT code", "energy_above_hull_meV_per_atom": 100, "magnetic_order": "none"}, "notes_on_the_results": {"notes": ["The remaining notes are on the crystal's structure and ground state.", "In r²SCAN+rVV10, a gap as narrow as this crystal's is often half the real one, or less."]}, "run_times": {"this_property": ["Our DFT code, r²SCAN+rVV10 single point with Bader charges (4 atoms, 360 k-points): 21 s on 4 vCPUs (AMD EPYC)."]}}